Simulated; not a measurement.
{"formula": "K2BiNpO6", "space_group": "Fm-3m", "property": "spin–orbit splittings at the band edges", "method": {"name": "r²SCAN with spin–orbit coupling", "program": "dft", "known_error": "In our tests on 11 semiconductors with no atom heavier than tellurium, r²SCAN's split-off energies were typically 5% under the measured ones (in Carrier and Wei, arXiv:cond-mat/0403409), while its gaps are usually too narrow, and its spin splittings have had only one test against measurement (Sakano et al., arXiv:1205.3005)."}, "notes": ["The bands, and so the gap, were made self-consistent with spin–orbit coupling, with no atom moved.", "The crystal has an inversion, which with time reversal keeps every level twofold, so no band's spins are split.", "The remaining notes are on the crystal's structure and ground state.", "Where empty 5f levels set the gap, that in r²SCAN can be far narrower than a hybrid functional's, and we haven't tested it against measurement.", "With spin–orbit coupling a gap in r²SCAN is usually too narrow, so it needn't be nearer the real one than the gap without."], "values": {"r²SCAN_gap_without_the_coupling_eV": 0.69, "r²SCAN_gap_with_the_coupling_eV": 0.59, "valence_top_at": "Γ", "conduction_bottom_at": "X", "valence_spin_splitting_meV": 0, "valence_spin_splitting_coefficient_α_eV_Å": 0, "conduction_spin_splitting_meV": 0, "conduction_spin_splitting_coefficient_α_eV_Å": 0}, "structure": {"cell": {"a": 8.655}, "sites": [["K", "8c", 0.25, 0.25, 0.25], ["Bi", "4a", 0, 0, 0], ["Np", "4b", 0.5, 0.5, 0.5], ["O", "24e", 0.2669, 0, 0]], "relaxed_in": "r²SCAN", "starting_structure": "a calculated one from the Alexandria database"}, "ground_state": {"method": "r²SCAN", "program": "dft", "energy_above_hull_meV_per_atom": 36, "magnetic_order": "none"}, "notes_on_the_results": {"notes": ["Without the coupling, neither edge is a threefold level that lies clear of the other bands, so no split-off energy is given."]}, "run_times": {"this_property": ["r²SCAN+SOC single point with band energies (10 atoms, 5×5×5 k-mesh, with a search for the band edges over many further k-points): 26 s on 16 vCPUs (AMD EPYC)."]}}